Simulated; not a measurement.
{"formula": "CsNdP4O12", "space_group": "P2_1", "property": "phonon spectrum", "method": {"name": "harmonic phonons by finite displacements in r²SCAN", "program": "Our DFT code for the forces and phonopy 4.13 for the interpolation, with our own scripts for the force constants and sums", "known_error": "In our tests of r²SCAN on insulators without moments, the highest optical frequency at Γ, without any longitudinal shift, was typically 1.3% from the measured one (91 crystals) and the entropy at 298 K 1.2% (62), with nine in ten within about 6 and 4%, but one soft polar mode was 30% too low."}, "notes": ["The force constants are from frozen waves at 8 distinct wavevectors, on a superlattice that is at least 14 Å across.", "The LO–TO splitting is from Born charges and ε∞ found by perturbation theory in our DFT code with r²SCAN.", "The optical frequencies at Γ are without the shift of the longitudinal modes.", "The sums over the modes are given whether or not the crystal survives to each temperature, and leave out anharmonicity and thermal expansion.", "The sums also lack the part of the 4f electrons that are held in the core.", "An instability between the calculated wavevectors could be missed, as could a weak one to a uniform strain.", "The Debye temperature is that of a Debye spectrum with the same mean frequency, and can lie far from the usual one, which rests on the sound waves.", "The dispersion's lines are in the reciprocal axes of the conventional cell, and run from Γ up to the wave that doubles the primitive cell. A point with * is interpolated, which is least sure for the lowest branches, and can make a real mode imaginary. At ζ = 0 the longitudinal modes have their shift for that direction. Only the lowest and the highest modes are listed, and … stands for the rest.", "Wavevectors q are in the reciprocal axes of the conventional cell.", "Our tests of these vibrations against measurement had no crystal with a partly filled 4f shell in the core.", "The remaining notes are on the crystal's structure and ground state.", "A real form can lie above another if it is made at high pressure or temperature. DFT can also misrank two forms, as r²SCAN puts rutile above anatase, and hcp Co above bcc.", "Nd is calculated as trivalent, with its 4f electrons held in the core, so their moment and levels are left out. Its PAW file is pslibrary's, regenerated with an added f projector that was set by agreement with VASP.", "The gap in r²SCAN is usually too narrow, but the 4f levels that are left out, above all Pr's and Tb's, can really lie inside a wide gap, and make the real one narrower still."], "caution": "Some of these results are doubtful; see the notes after them.", "values": {"has_imaginary_modes": null, "highest_frequency_cm-1": 1350, "optical_frequencies_at_gamma_cm-1": [35, 42, 44, 50, 56, 62, 66, 76, 78, 82, 83, 88, 99, 109, 121, 124, 132, 135, 144, 149, 151, 158, 159, 162, 167, 170, 174, 182, 187, 203, 209, 214, 216, 225, 228, 240, 265, 277, 279, 293, 296, 310, 312, 320, 328, 336, 354, 367, 375, 382, 384, 388, 407, 423, 443, 456, 458, 461, 478, 481, 484, 488, 495, 517, 522, 527, 542, 546, 555, 569, 576, 594, 604, 673, 689, 702, 712, 735, 748, 776, 781, 876, 908, 936, 993, 996, 1026, 1063, 1063, 1078, 1090, 1103, 1121, 1133, 1159, 1164, 1183, 1243, 1243, 1251, 1257, 1264, 1278, 1284, 1345], "highest_longitudinal_frequency_at_gamma_cm-1": 1350, "frequencies_at_zone_boundary_cm-1": {"q = (0, 0, 1/2)": [19, 36, 38, 44, 47, 50, 54, 60, 62, 66, 67, 75, 80, 88, 99, 101, 103, 111, 115, 130, 130, 137, 147, 150, 158, 158, 162, 171, 175, 179, 186, 191, 207, 210, 212, 218, 228, 231, 243, 271, 274, 286, 290, 291, 297, 315, 326, 328, 338, 353, 369, 379, 380, 382, 397, 405, 419, 442, 454, 458, 462, 473, 482, 486, 491, 514, 519, 521, 532, 539, 560, 563, 569, 578, 596, 604, 675, 691, 704, 712, 742, 746, 769, 780, 876, 907, 973, 999, 1014, 1021, 1064, 1076, 1084, 1085, 1109, 1122, 1136, 1160, 1166, 1181, 1242, 1244, 1252, 1259, 1260, 1285, 1326, 1329], "q = (0, 1/2, 1/2)": [30, 30, 40, 40, 46, 46, 54, 54, 62, 62, 69, 69, 90, 90, 103, 103, 109, 109, 128, 128, 141, 141, 146, 146, 156, 156, 164, 164, 178, 178, 186, 186, 203, 203, 214, 214, 236, 236, 256, 256, 280, 280, 289, 289, 306, 306, 329, 329, 346, 346, 374, 374, 381, 381, 398, 398, 435, 435, 455, 455, 471, 471, 484, 484, 499, 499, 520, 520, 531, 531, 564, 564, 570, 570, 601, 601, 683, 683, 709, 709, 744, 744, 775, 775, 891, 891, 982, 982, 1011, 1011, 1072, 1072, 1086, 1086, 1112, 1112, 1148, 1148, 1177, 1177, 1243, 1243, 1255, 1255, 1280, 1280, 1325, 1325], "q = (1/2, 0, 1/2)": [31, 35, 38, 41, 50, 51, 53, 59, 68, 71, 77, 85, 88, 94, 101, 105, 109, 115, 116, 123, 140, 143, 145, 148, 158, 159, 163, 165, 178, 178, 185, 186, 204, 209, 211, 219, 226, 227, 242, 271, 280, 284, 288, 296, 303, 313, 325, 332, 348, 352, 370, 376, 380, 386, 398, 404, 417, 440, 450, 459, 463, 471, 486, 488, 490, 502, 520, 522, 532, 536, 553, 559, 565, 574, 596, 609, 674, 689, 702, 720, 741, 747, 769, 781, 876, 917, 947, 987, 1004, 1020, 1072, 1078, 1088, 1090, 1107, 1125, 1136, 1156, 1166, 1176, 1241, 1248, 1253, 1256, 1277, 1283, 1313, 1345], "q = (0, 1/2, 0)": [34, 34, 39, 39, 46, 46, 58, 58, 63, 63, 71, 71, 78, 78, 99, 99, 118, 118, 127, 127, 132, 132, 151, 151, 159, 159, 168, 168, 176, 176, 187, 187, 203, 203, 212, 212, 235, 235, 254, 254, 283, 283, 294, 294, 308, 308, 323, 323, 346, 346, 374, 374, 382, 382, 397, 397, 436, 436, 456, 456, 475, 475, 490, 490, 492, 492, 521, 521, 532, 532, 554, 554, 571, 571, 600, 600, 682, 682, 709, 709, 741, 741, 781, 781, 900, 900, 960, 960, 1019, 1019, 1068, 1068, 1088, 1088, 1111, 1111, 1147, 1147, 1178, 1178, 1244, 1244, 1258, 1258, 1272, 1272, 1336, 1336], "q = (1/2, 1/2, 0)": [35, 35, 43, 43, 53, 53, 57, 57, 64, 64, 76, 76, 87, 87, 97, 97, 118, 118, 128, 128, 146, 146, 150, 150, 159, 159, 168, 168, 172, 172, 182, 182, 206, 206, 214, 214, 230, 230, 255, 255, 281, 281, 297, 297, 309, 309, 324, 324, 346, 346, 373, 373, 386, 386, 397, 397, 435, 435, 457, 457, 470, 470, 483, 483, 493, 493, 521, 521, 534, 534, 549, 549, 569, 569, 602, 602, 681, 681, 713, 713, 740, 740, 780, 780, 891, 891, 962, 962, 1019, 1019, 1072, 1072, 1086, 1086, 1113, 1113, 1149, 1149, 1171, 1171, 1244, 1244, 1256, 1256, 1276, 1276, 1338, 1338], "q = (1/2, 0, 0)": [35, 36, 36, 39, 46, 53, 58, 58, 59, 64, 66, 75, 89, 93, 100, 104, 113, 115, 127, 133, 139, 140, 144, 153, 156, 164, 168, 168, 178, 178, 184, 184, 201, 204, 213, 222, 225, 230, 241, 266, 272, 284, 294, 299, 310, 312, 322, 326, 346, 351, 368, 375, 384, 388, 394, 404, 422, 441, 453, 460, 462, 473, 487, 488, 490, 502, 517, 519, 529, 540, 550, 555, 566, 575, 595, 607, 673, 689, 705, 716, 737, 746, 775, 784, 876, 919, 939, 985, 1007, 1022, 1071, 1073, 1088, 1088, 1103, 1123, 1136, 1160, 1166, 1174, 1241, 1251, 1253, 1253, 1276, 1281, 1322, 1350], "q = (1/2, 1/2, 1/2)": [35, 35, 45, 45, 53, 53, 56, 56, 67, 67, 83, 83, 95, 95, 101, 101, 111, 111, 126, 126, 139, 139, 146, 146, 152, 152, 169, 169, 176, 176, 186, 186, 203, 203, 211, 211, 234, 234, 258, 258, 282, 282, 291, 291, 308, 308, 331, 331, 348, 348, 373, 373, 382, 382, 397, 397, 433, 433, 456, 456, 468, 468, 483, 483, 495, 495, 521, 521, 533, 533, 554, 554, 568, 568, 604, 604, 682, 682, 711, 711, 744, 744, 776, 776, 890, 890, 968, 968, 1018, 1018, 1075, 1075, 1085, 1085, 1115, 1115, 1148, 1148, 1171, 1171, 1244, 1244, 1257, 1257, 1277, 1277, 1332, 1332]}, "dispersion_cm-1": {"(ζ, 0, 0)": {"ζ = 0": [0, 0, 0, 35, 44, 45, 51, 56, 61, 67, 76, 78, 82, 83, 88, 99, 109, "…", 1257, 1274, 1284, 1315, 1350], "ζ = 1/4*": [30, 30, 36, 41, 47, 50, 51, 57, 64, 65, 66, 78, 82, 85, 95, "…", 1256, 1275, 1282, 1319, 1350], "ζ = 1/2": [35, 36, 36, 39, 46, 53, 58, 58, 59, 64, 66, 75, 89, 93, 100, "…", 1253, 1253, 1276, 1281, 1322, 1350]}, "(0, ζ, 0)": {"ζ = 0": [0, 0, 0, 35, 42, 44, 51, 56, 65, 66, 76, 78, 82, 83, 88, 99, 109, "…", 1264, 1265, 1278, 1327, 1345], "ζ = 1/4*": [23, 27, 33, 41, 43, 47, 49, 59, 62, 66, 71, 74, 77, 82, 88, "…", 1262, 1267, 1277, 1330, 1342], "ζ = 1/2": [34, 34, 39, 39, 46, 46, 58, 58, 63, 63, 71, 71, 77, 77, 99, 99, 118, 118, 127, 127, 132, 132, 151, 151, 159, 159, 168, 168, 176, 176, "…", 1178, 1178, 1244, 1244, 1258, 1258, 1272, 1272, 1336, 1336]}, "(0, 0, ζ)": {"ζ = 0": [0, 0, 0, 35, 44, 47, 51, 56, 61, 69, 76, 78, 83, 83, 88, 100, 109, "…", 1257, 1264, 1284, 1310, 1345], "ζ = 1/4*": [25, 28, 31, 36, 40, 49, 53, 55, 63, 65, 72, 79, 84, 87, 92, "…", 1257, 1262, 1284, 1316, 1340], "ζ = 1/2": [18, 36, 38, 44, 47, 50, 54, 60, 62, 66, 67, 75, 80, 88, 99, "…", 1259, 1260, 1285, 1326, 1329]}}, "density_of_states": {"bin_width_cm-1": 100, "percent_of_modes": [14, 16, 11, 10, 9, 9, 3, 6, 1, 3, 6, 6, 6, 2]}, "mean_frequency_cm-1": 499, "mean_frequency_by_element_cm-1": {"Cs": 52, "Nd": 142, "P": 641, "O": 519}, "debye_temperature_of_the_mean_frequency_K": 957, "widest_gap_cm-1": 91, "branch_groups": [{"branches": 50, "range_cm-1": [0, 355], "kinetic_energy_percent": {"O": 63, "P": 13, "Cs": 12, "Nd": 12}}, {"branches": 6, "range_cm-1": [367, 408], "kinetic_energy_percent": {"O": 80, "P": 19}}, {"branches": 2, "range_cm-1": [417, 443], "kinetic_energy_percent": {"O": 82, "P": 17}}, {"branches": 16, "range_cm-1": [450, 580], "kinetic_energy_percent": {"O": 72, "P": 27}}, {"branches": 2, "range_cm-1": [594, 609], "kinetic_energy_percent": {"O": 71, "P": 29}}, {"branches": 2, "range_cm-1": [673, 692], "kinetic_energy_percent": {"O": 52, "P": 48}}, {"branches": 2, "range_cm-1": [702, 720], "kinetic_energy_percent": {"O": 56, "P": 44}}, {"branches": 2, "range_cm-1": [735, 749], "kinetic_energy_percent": {"P": 57, "O": 43}}, {"branches": 2, "range_cm-1": [769, 785], "kinetic_energy_percent": {"P": 68, "O": 32}}, {"branches": 2, "range_cm-1": [876, 926], "kinetic_energy_percent": {"O": 84, "P": 15}}, {"branches": 4, "range_cm-1": [936, 1029], "kinetic_energy_percent": {"O": 81, "P": 19}}, {"branches": 4, "range_cm-1": [1062, 1094], "kinetic_energy_percent": {"O": 81, "P": 19}}, {"branches": 2, "range_cm-1": [1103, 1125], "kinetic_energy_percent": {"O": 80, "P": 20}}, {"branches": 4, "range_cm-1": [1133, 1188], "kinetic_energy_percent": {"O": 74, "P": 26}}, {"branches": 6, "range_cm-1": [1241, 1285], "kinetic_energy_percent": {"O": 55, "P": 45}}, {"branches": 2, "range_cm-1": [1298, 1350], "kinetic_energy_percent": {"O": 56, "P": 44}}], "zero_point_energy_meV_per_atom": 92.8, "vibrational_free_energy_meV_per_atom": {"50 K": 92, "100 K": 90, "200 K": 79, "298 K": 63, "600 K": -20, "1000 K": -180}, "vibrational_entropy_J_per_K_mol_atoms": {"50 K": 2.6, "100 K": 6.5, "200 K": 13.6, "298 K": 19.4, "600 K": 32.6, "1000 K": 44.0}, "isochoric_heat_capacity_J_per_K_mol_atoms": {"50 K": 3.9, "100 K": 7.7, "200 K": 12.8, "298 K": 16.2, "600 K": 21.3, "1000 K": 23.4}, "isochoric_specific_heat_at_298_K_J_per_g_K": 0.49, "mean_on_site_force_constant_N_per_m": {"Cs": 26, "Nd": 219, "P": 1041, "O": 387}, "rms_displacement_along_one_axis_at_298_K_Å": null, "rms_displacement_along_one_axis_at_0_K_Å": null, "rms_displacement_by_axis_at_298_K_Å": null}, "structure": {"cell": {"a": 7.165, "b": 9.234, "c": 8.832, "beta": 99.6}, "sites": [["Cs", "2a", 0.1704, 0.0002, 0.1759], ["Nd", "2a", 0.2989, 0.1646, 0.6973], ["P", "2a", 0.1453, 0.5369, 0.5427], ["P", "2a", 0.1927, 0.5919, 0.2267], ["P", "2a", 0.4164, 0.3915, 0.0699], ["P", "2a", 0.4405, 0.773, 0.6256], ["O", "2a", 0.0091, 0.1369, 0.8164], ["O", "2a", 0.0405, 0.1116, 0.4918], ["O", "2a", 0.1579, 0.4004, 0.632], ["O", "2a", 0.225, 0.4653, 0.1099], ["O", "2a", 0.2247, 0.5054, 0.3867], ["O", "2a", 0.2919, 0.6467, 0.6386], ["O", "2a", 0.3455, 0.702, 0.2335], ["O", "2a", 0.3466, 0.9157, 0.5937], ["O", "2a", 0.36, 0.3194, 0.9204], ["O", "2a", 0.4244, 0.9972, 0.9087], ["O", "2a", 0.4216, 0.2198, 0.4696], ["O", "2a", 0.4532, 0.2671, 0.198]], "relaxed_in": "r²SCAN", "starting_structure": "a calculated one from the Materials Project"}, "ground_state": {"method": "r²SCAN", "program": "our DFT code", "energy_above_hull_meV_per_atom": 7, "magnetic_order_without_4f_moments": "none"}, "notes_on_the_results": {"notes": ["The zone's boundary is listed only where a wave doubles the cell. The softest mode there has 75% of its kinetic energy on O and 11% on P. O moves furthest.", "A mode at Γ or on the zone's boundary is too soft, beside the calculation's noise, to be sure of its frequency or that it's real, so the displacements are unsettled and may be far off, and the sums at 50 to 200 K are less sure than the rest.", "The remaining notes are on the crystal's structure and ground state.", "The crystal lies 7 meV per atom above another structure of this formula, a measured one (COD 1541197) in space group P2_1/c."]}, "run_times": {"this_property": ["Our DFT code, r²SCAN single point, 487 runs: from 12 s (36 atoms, 32 k-points) to 3.3 min (72 atoms, 16 k-points) on 16 vCPUs, summing to 6.3 h.", "Our DFT code, r²SCAN DFPT permittivity and Born charges with their ground state (36 atoms, 20 k-points): 4.4 min on 16 vCPUs (Intel Xeon).", "phonopy, phonon spectrum and thermal properties from given force constants (36 atoms): 10 s on 4 vCPUs (AMD EPYC).", "phonopy, phonon density of states from given force constants (36 atoms): 5 s on 4 vCPUs (AMD EPYC).", "phonopy, phonon dispersion from given force constants (36 atoms): 3 s on 4 vCPUs (AMD EPYC).", "Together these used 102 vCPU-hours."]}}